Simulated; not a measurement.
{"formula": "Ge4Se3S", "space_group": "P-1", "property": "core-level binding energy in X-ray photoemission", "of": {"line": "Ge 3d5/2"}, "method": {"name": "HSE06 without the valence electrons' spin–orbit coupling, with a core electron taken out of one atom in a supercell of 64 atoms, and the valence electrons relaxed (ΔSCF)", "program": "dft", "known_error": "In our tests without moments, this calculation in HSE06 put 15 measured lines of elements past Ti too low by 0.4 to 2.8 eV, so only differences between one element's crystals should be set against measurements."}, "notes": ["The hole leaves the supercell charged. The DFT code adds 0.15 eV for its periodic images, with the electrons' permittivity of 11.8 to 12.9 that it gives in r²SCAN.", "Counted from the valence band's top, an energy tells as much of that top as of the atom's charge, and a spectrum that is counted from the Fermi level would lie higher.", "The sites of Ge are numbered as the structure lists them, and a value without a site is the mean over its atoms.", "The energies are the calculation's own, with no measured line to set their scale. In the supercell, the DFT code's search for a lower state of the electrons was off. Satellites, vibrations and surfaces are left out.", "The remaining notes are on the crystal's structure and ground state.", "The gap in r²SCAN+rVV10 is typically 20 to 30% too narrow, by our tests."], "values": {"binding_energy_from_the_valence_band_top_eV": 29.28, "binding_energy_from_the_valence_band_top_by_site_eV": {"Ge1": 29.2, "Ge2": 29.3, "Ge3": 29.32, "Ge4": 29.29}, "counted_from": "the valence band's top"}, "structure": {"cell": {"a": 5.877, "b": 5.877, "c": 11.481, "alpha": 101.78, "beta": 102.24, "gamma": 100.62}, "sites": [["Ge", "2i", 0.1279, 0.2457, 0.1247], ["Ge", "2i", 0.2415, 0.6162, 0.6207], ["Ge", "2i", 0.244, 0.8698, 0.3799], ["Ge", "2i", 0.3624, 0.255, 0.8678], ["Se", "2i", 0.2074, 0.6968, 0.1511], ["Se", "2i", 0.2975, 0.8065, 0.8499], ["Se", "2i", 0.3034, 0.2988, 0.3547], ["S", "2i", 0.1889, 0.2113, 0.6501]], "relaxed_in": "r²SCAN+rVV10", "starting_structure": "an ordered model of a disordered alloy, made by putting other elements into a structure from the Materials Project or the Crystallography Open Database and relaxing it with the learned potential PET-OMat"}, "ground_state": {"method": "r²SCAN+rVV10", "program": "dft", "energy_above_hull_meV_per_atom": 31, "magnetic_order": "none"}, "notes_on_the_results": {"notes": ["The same calculation in plain r²SCAN gives a mean of 30.19 eV. Part of that difference is the core's own, and alike in all of the element's crystals."]}, "run_times": {"this_property": ["HSE06 single point (16 atoms, 32 k-points): 38 s on 16 vCPUs (AMD EPYC).", "r²SCAN DFPT permittivity and Born charges with their ground state (16 atoms, 108 k-points, 256-point k-mesh for the density and further k-points of its own for the field's response): 8.9 min on 16 vCPUs (AMD EPYC).", "pydefect, image-charge correction: 2 s on 4 vCPUs (AMD EPYC).", "HSE06 ΔSCF core-level binding energy from a ground state and a spin-polarised core-hole run, 4 runs (64 atoms, 8 k-points): 1.7 to 2.6 h each on 32 vCPUs (Intel Xeon), summing to 8.6 h.", "r²SCAN+rVV10 single point (16 atoms, 32 k-points): 14 s on 4 vCPUs (AMD EPYC).", "r²SCAN single point (16 atoms, 32 k-points): 14 s on 4 vCPUs (AMD EPYC).", "r²SCAN ΔSCF core-level binding energy from a ground state and a spin-polarised core-hole run, 4 runs (64 atoms, 8 k-points): 3.2 to 5.1 min each on 16 vCPUs (AMD EPYC), summing to 16 min.", "Together these used 282 vCPU-hours."]}}